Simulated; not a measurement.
{"material": "amorphous Ge₃₅As₂₈Se₃₇", "nominal_atomic_percent": {"As": 28.0, "Ge": 35.0, "Se": 37.0}, "how_its_cells_were_made": "A learned potential (a NEP) cooled 6 melts of about 100 atoms (starting temperature 1200 K) at 0.7 K/ps, under 0.3 GPa, and another, PET-MAD, annealed them. VASP, in r²SCAN+rVV10 without spin, then relaxed each glass's atoms and volume at 0 K. The melts were cooled under a load, which was chosen to bring six trial glasses near their measured densities. So fast a quench leaves more disorder than a real glass has, and the composition may really crystallise or unmix.", "cells": 6, "density": {"method": "The volume that VASP's r²SCAN+rVV10 gave after the learned potential's quench.", "known_error": "It was about 4% under the measured density in 32 chalcogenide glasses and films.", "g_per_cm3": 4.76}, "thermal_conductivity": {"method": "Calculated by the harmonic theory of Allen and Feldman, in r²SCAN+rVV10 without spin, by our plane-wave PAW DFT code. That relaxed each cell's atoms again at its volume, to 0.003 eV/Å, and found its force constants by perturbation theory, at 300 eV and Γ. They were interpolated to 4×4×4 wavevectors, with the long-ranged forces of the Born charges. Those forces are left out in cells 1, 3 and 6, where the filled and empty levels at that k-point, which may be a defect's, lie within 0.5 eV, and the levels there are smeared by 0.05 eV. A mode's diffusivity sums its couplings to the others by the heat flux, and we gave that sum's delta function a Gaussian's standard deviation of 0.44 to 0.45 meV, which is four spacings of the lower half of the modes. The modes have Bose–Einstein statistics, and the structure is frozen at every temperature. Anharmonicity, the long free paths of sound waves, any electrons' heat and a film's interfaces are left out.", "known_error": "It usually reads low, and it failed its check on changes. For about 35 chalcogenide glasses and films at room temperature, it gave a median of about 0.75 of the measured value, and 0.6 to 1.15 for eight in ten. Most bulk selenides read about 0.7, as did Ge₂Sb₂Te₅, the best-measured film, while one laboratory's films and two Te-rich glasses mostly read high. It followed the changes among bulk Ge–Ga–Se glasses, but among like tellurides it did worse than assuming none. Other temperatures are unchecked, and many such glasses soften or crystallise below 600 K.", "numerical_tests": "In tests on about ten chalcogenide cells, another k-point moved the value at 300 K by up to 4%, and the recommended 500 eV by about 1% at most. Leaving out the Born charges' forces lowered it by 2 to 6%. VASP's force constants, with our own sum, gave 7% more in one cell. Twice the atoms moved GeSe₂'s by −1 ± 3%.", "cautions": ["Some of these results are doubtful; see the notes after them."], "at_300_k_w_per_m_k": 0.182, "its_standard_error_over_the_cells": 0.003, "by_cell_at_300_k_w_per_m_k": {"1": 0.183, "2": 0.18, "3": 0.174, "4": 0.197, "5": 0.176, "6": 0.18}, "thermal_diffusivity_at_300_k_mm2_per_s": 0.122, "by_temperature_w_per_m_k": {"100 K": 0.161, "150 K": 0.173, "200 K": 0.178, "250 K": 0.18, "300 K": 0.182, "400 K": 0.183, "500 K": 0.184, "600 K": 0.184}, "notes_on_the_results": {"cautions": ["In cell 3, some interpolated modes away from Γ are imaginary, and are left out."]}}, "minimum_thermal_conductivity": {"method": "Cahill and Pohl's formula, for comparison, with the speeds of sound from Voigt's averages of VASP's r²SCAN+rVV10 elastic constants. For those a learned potential proposed how the ions follow a strain.", "known_error": "It reads high. For about 35 chalcogenides, the value at 300 K was a median 1.3 times the measured one, and 1.1 to 2.1 for eight in ten. Such cells' Young's moduli average about 14% under the measured ones, so the speeds are probably a little low.", "longitudinal_and_transverse_speeds_km_per_s": [2.8, 1.55], "at_300_k_w_per_m_k": 0.36, "at_high_temperature_w_per_m_k": 0.37}, "thermodynamics": {"method": "Our harmonic sums over the same r²SCAN+rVV10 modes of our DFT code, at constant volume.", "known_error": "They weren't checked against measurements. They leave out anharmonicity, expansion, the glass transition and the configurational entropy.", "heat_capacity_j_per_g_k": {"100 K": 0.223, "150 K": 0.27, "200 K": 0.293, "250 K": 0.305, "300 K": 0.312, "400 K": 0.32, "500 K": 0.323, "600 K": 0.325}, "vibrational_entropy_at_300_k_j_per_k_and_mole_of_atoms": 38.6, "zero_point_energy_mev_per_atom": 28.0}, "vibrations": {"method": "Our sums over the same harmonic r²SCAN+rVV10 modes and Allen–Feldman diffusivities of our DFT code, with the cells pooled. A participation ratio is 1 where all atoms share a mode's energy equally.", "known_error": "They weren't checked against measurements. In four cells of various glasses, VASP's wavenumbers agreed within about 5 cm⁻¹ (root mean square). So small a cell describes the lowest band poorly, and overstates a localised mode's participation ratio.", "columns": ["per cent of the modes", "their mean diffusivity in mm²/s", "per cent of the conductivity at 300 K", "their mean participation ratio at Γ", "per cent of the infrared intensity at Γ, by the Born charges of cells 2, 4 and 5"], "by_wavenumber_per_cm": {"0 to 20": [1.1, 0.778, 7.3, 0.31, 0.0], "20 to 40": [5.8, 0.362, 18.2, 0.44, 1.9], "40 to 60": [8.9, 0.265, 20.3, 0.46, 2.9], "60 to 80": [10.3, 0.199, 17.5, 0.47, 4.1], "80 to 100": [10.3, 0.155, 13.6, 0.49, 5.1], "100 to 120": [8.8, 0.116, 8.6, 0.45, 5.3], "120 to 140": [5.9, 0.072, 3.6, 0.32, 6.5], "140 to 160": [3.5, 0.041, 1.2, 0.16, 8.5], "160 to 180": [4.6, 0.035, 1.3, 0.18, 5.7], "180 to 200": [6.5, 0.032, 1.7, 0.18, 10.3], "200 to 220": [6.1, 0.028, 1.4, 0.16, 11.7], "220 to 240": [8.1, 0.03, 1.9, 0.18, 10.8], "240 to 260": [8.7, 0.027, 1.8, 0.18, 10.6], "260 to 280": [6.8, 0.024, 1.2, 0.15, 8.9], "280 to 300": [3.9, 0.012, 0.3, 0.08, 7.2], "300 to 320": [0.7, 0.002, 0.0, 0.03, 0.6]}}, "dielectric_response": {"method": "Perturbation theory in r²SCAN+rVV10 by our DFT code, on one shifted k-point, with the ions' part from the harmonic modes at Γ. One soft mode can dominate that part in a cell, so these are medians over cells 2, 4 and 5.", "known_error": "These weren't checked against measurements, and defect levels in a quenched cell's gap can inflate them. In 99 chalcogenide cells the electronic constant was a median 6% above that of a method in VASP, and the static one 9%. In cells 2, 4 and 5, the program warned that the k-points may be too few for this response.", "electronic_dielectric_constant": 12.3, "static_dielectric_constant": 20.4, "mean_born_charges_e": {"As": -0.07, "Ge": 1.91, "Se": -1.87}}, "run_times": ["r²SCAN+rVV10 relaxation, perturbation theory and Allen–Feldman sums in our DFT code, 3 runs (100 atoms): 849 to 881 s each on 16 vCPUs (AMD EPYC).", "r²SCAN+rVV10 relaxation, perturbation theory with a field and Allen–Feldman sums in our DFT code, 3 runs (100 atoms): 948 to 984 s each on 16 vCPUs (AMD EPYC)."]}